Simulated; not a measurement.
{"formula": "Rb2Mg(SeO4)2·6H2O", "space_group": "P2_1/c", "property": "refractive index and optical absorption", "method": {"name": "r²SCAN by independent particles, moved to HSE06's gap, without excitons, local fields, phonons or spin–orbit coupling", "program": "dft", "known_error": "In our tests on 54 crystals with direct gaps over 1.2 eV, it missed the refractive index measured below the gap by 3% on average, while Abbe numbers were about a quarter too high, and absorption near the edge was often only half the measured."}, "notes": ["The onsets share the error of HSE06's gap. In our tests on 19 crystals other than halides to which it gave over 6 eV, HSE06 missed the measured gap, mostly an edge of absorption, by 0.65 eV on average, and was usually too narrow.", "The remaining notes are on the crystal's structure and ground state.", "The gap in r²SCAN is typically 20 to 30% too narrow, by our tests."], "values": {"refractive_index_at_long_wavelengths": 1.53, "electronic_permittivity": 2.35, "refractive_index_at_589_nm": 1.54, "birefringence_at_long_wavelengths": 0.01, "birefringence_at_589_nm": 0.01, "abbe_number": 64, "onset_of_direct_absorption_at_1_per_μm_eV": 6.85, "onset_above_band_gap_eV": 0.61, "onset_of_direct_absorption_at_10_per_μm_eV": 7.38, "direct_absorption_at_589_nm_per_μm": 0, "efficiency_of_an_ideal_solar_cell_0.5_μm_thick_by_direct_absorption_percent": 0.0}, "measured": ["Measured: size of the birefringence 0.0124 (monoclinic Tutton's salt, single crystal, at 589 nm)."], "structure": {"cell": {"a": 6.348, "b": 12.575, "c": 9.351, "beta": 104.97}, "sites": [["Rb", "4e", 0.3382, 0.1559, 0.6322], ["Mg", "2a", 0, 0, 0], ["H", "4e", -0.0057, 0.1841, 0.8534], ["H", "4e", 0.0737, 0.5949, 0.7664], ["H", "4e", 0.0927, 0.1255, 0.2401], ["H", "4e", 0.3153, 0.0884, 0.2091], ["H", "4e", 0.3294, 0.6385, 0.5258], ["H", "4e", 0.3374, 0.5575, 0.401], ["Se", "4e", 0.2721, 0.6373, 0.0956], ["O", "4e", 0.0195, 0.109, 0.8336], ["O", "4e", 0.0406, 0.68, 0.1258], ["O", "4e", 0.1632, 0.1078, 0.1616], ["O", "4e", 0.2256, 0.5675, 0.9423], ["O", "4e", 0.2889, 0.5656, 0.4918], ["O", "4e", 0.403, 0.5606, 0.2335], ["O", "4e", 0.431, 0.7395, 0.0867]], "relaxed_in": "r²SCAN", "starting_structure": "a measured one from the Crystallography Open Database"}, "ground_state": {"method": "r²SCAN", "program": "dft", "energy_above_hull_meV_per_atom": 0, "magnetic_order": "none"}, "notes_on_the_results": {"notes": ["Every transition is moved up by 1.29 eV, which makes the least direct gap 6.24 eV, as in HSE06. That is also its band gap, to within 0.02 eV.", "The transition across r²SCAN's least direct gap, at Γ, is weak: its Kane energy 2|p|²/m is 0.03 eV, as a mean over polarisations. That is summed over the 4 transitions within about 0.03 eV of the lowest. The first transition at that point whose mean Kane energy is 1 eV or more lies 0.99 eV higher.", "Direct absorption that is under 1 per μm, but can still matter in a thick piece, begins at the least direct gap of 6.24 eV.", "Some polarisation reaches 1 per μm at 6.77 eV, and at 7.13 eV all of them do, a spread of 0.36 eV. The first polarisation lies at 43° from c and the last at 23° from a, 85° apart.", "Up to 13 eV, the mean ε₂, smoothed by 0.1 eV, has peaks of 2.1 at 8.5 eV, 2.2 at 10.0 eV and 2.0 at 12.3 eV."]}, "run_times": {"this_property": ["HSE06 single point with band energies (62 atoms, 12 k-points, bands at 6 k-points): 38 s on 32 vCPUs (AMD EPYC).", "r²SCAN single point with independent-particle optics (62 atoms, 24 k-points, 320 bands, k·p interpolation between the k-points): 64 s on 16 vCPUs (AMD EPYC).", "r²SCAN single point with independent-particle optics (62 atoms, 24 k-points, 1 k-point for the optics, 107 empty bands): 26 s on 16 vCPUs (AMD EPYC).", "Together these used 44 vCPU-minutes."]}}